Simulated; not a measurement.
{"formula": "Sr5Pd2Au2", "space_group": "Cmce", "property": "Mössbauer parameters", "of": {"nucleus": "197Au"}, "method": {"name": "r²SCAN", "program": "dft", "known_error": "Those of linear gold(I) were 11 to 38% too small, and those of square-planar gold(III) up to 1.9 mm/s off, most of all where the measured one is near zero."}, "notes": ["Spin–orbit coupling is left out, which can move the gradients at and beside Au. In our tests it moved some heavy elements' by next to nothing, and Bi's in Bi₂Se₃ by over half.", "The line was fitted to shifts from −1.47 to +2.45 mm/s, so one outside that range may be further off."], "structure": {"cell": {"a": 16.078, "b": 8.22, "c": 8.227}, "sites": [["Sr", "4a", 0, 0, 0], ["Sr", "16g", 0.1353, 0.1695, 0.3351], ["Pd", "8f", 0, 0.1198, 0.6197], ["Au", "8d", 0.2005, 0, 0]], "relaxed_in": "r²SCAN", "starting_structure": "a calculated one from the Alexandria database"}, "values": {"sites": {"Au": {"isomer_shift_mm_per_s": null, "quadrupole_splitting_mm_per_s": -0.17, "Vzz_1e21_V_per_m2": -1.6, "asymmetry": 0.21, "Vzz_axis": "at 21° to its shortest bond (to Sr)"}}}, "ground_state": {"method": "r²SCAN", "program": "dft", "energy_above_hull_meV_per_atom": 20, "magnetic_order": "none"}, "notes_on_the_results": {"notes": ["The parameters are for atoms at rest. Velocities are for the γ ray of 77.3 keV. The splitting has the sign of eQVzz, for the ground level's tabulated quadrupole moment Q of +547 mb (Stone, IAEA, INDC(NDS)-0833, 2021).", "At Au the isomer shift comes out as +7.92 mm/s.", "At Au, a coarser mesh of k-points changes the quadrupole splitting by 0.02 mm/s.", "By Löwdin's projections in the DFT code, Au's d orbitals hold 9.71 electrons, and dxy + dx²−y² − (dxz + dyz)/2 − dz² is −0.01, with z along the axis of Vzz. These counts move charge from anions to cations, so they compare only between sites with like neighbours, and to about 0.03 electron. A positive imbalance makes Vzz more positive, but uneven p orbitals, which aren't counted, often outweigh it.", "The isomer shift is against a source in Pt, from the density at the nucleus by a straight line that is fitted to the measured shifts of 12 sites. It misses those by nearly a fifth of their range, so the shift isn't given as a value."]}, "run_times": {"this_property": ["r²SCAN single point with electric field gradients (18 atoms, 360 k-points): 2.6 min on 4 vCPUs (Intel Xeon).", "r²SCAN single point with electric field gradients on a coarser k-mesh as a check (18 atoms, 162 k-points): 3.8 min on 4 vCPUs (Intel Xeon).", "r²SCAN single point (18 atoms, 162 k-points): 30 s on 16 vCPUs (Intel Xeon).", "Together these used 34 vCPU-minutes."]}}